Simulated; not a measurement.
{"formula": "LaRhGe2", "space_group": "Cmcm", "property": "Raman spectrum", "method": {"name": "harmonic modes at Γ, from force constants by perturbation theory in r²SCAN", "program": "The DFT code, with our own scripts for the modes and their symmetries", "known_error": "In our tests on 8 metals, half of 23 measured Raman lines were met within 2.1%, but three were 13 to 15% off."}, "notes": ["Only a few kinds of bond are examined in naming a mode's motion, so it may also stretch others.", "The lines' areas aren't calculated.", "The k-points can move a metal's low modes far: in our tests a denser mesh raised one by half in one metal, and made a large imaginary one real in another."], "caution": "Some of these results are doubtful; see the notes after them.", "values": {"lines_allowed_by_symmetry": 12, "strongest_line_cm-1": null, "strongest_line_percent_of_area": null, "strongest_line_efficiency_1e-9_per_cm_per_sr": null, "total_efficiency_1e-9_per_cm_per_sr": null, "lines": [{"frequency_cm-1": 56, "symmetry": "B1g", "kinetic_energy_and_motion": "Ge 70%, La 25%"}, {"frequency_cm-1": 83, "symmetry": "B3g", "kinetic_energy_and_motion": "Rh 62%, Ge 37%"}, {"frequency_cm-1": 85, "symmetry": "B3g", "kinetic_energy_and_motion": "La 90%"}, {"frequency_cm-1": 89, "symmetry": "B1g", "kinetic_energy_and_motion": "Rh 60%, Ge 36%"}, {"frequency_cm-1": 104, "symmetry": "Ag", "kinetic_energy_and_motion": "La 96%"}, {"frequency_cm-1": 113, "symmetry": "B1g", "kinetic_energy_and_motion": "La 70%, Ge 30%"}, {"frequency_cm-1": 157, "symmetry": "Ag", "kinetic_energy_and_motion": "Rh 60%, Ge 36%"}, {"frequency_cm-1": 167, "symmetry": "Ag", "kinetic_energy_and_motion": "Ge 97%"}, {"frequency_cm-1": 176, "symmetry": "B3g", "kinetic_energy_and_motion": "Ge 90%"}, {"frequency_cm-1": 233, "symmetry": "B1g", "kinetic_energy_and_motion": "Ge 64%, Rh 35%; stretches Rh–Ge"}, {"frequency_cm-1": 244, "symmetry": "B3g", "kinetic_energy_and_motion": "Ge 63%, Rh 36%; stretches Rh–Ge"}, {"frequency_cm-1": 255, "symmetry": "Ag", "kinetic_energy_and_motion": "Ge 65%, Rh 35%; stretches Rh–Ge"}], "optical_modes_by_where_symmetry_allows_them": {"Raman": "4Ag + 4B1g + 4B3g", "infrared": "3B1u + 3B2u + 3B3u"}}, "structure": {"cell": {"a": 4.403, "b": 17.262, "c": 4.356}, "sites": [["La", "4c", 0, 0.1083, 0.25], ["Rh", "4c", 0, 0.3189, 0.25], ["Ge", "4c", 0, 0.4586, 0.25], ["Ge", "4c", 0, 0.7499, 0.25]], "relaxed_in": "r²SCAN", "starting_structure": "a calculated one from the Materials Project"}, "ground_state": {"method": "r²SCAN", "program": "dft", "energy_above_hull_meV_per_atom": 0, "magnetic_order": "none"}, "notes_on_the_results": {"notes": ["In r²SCAN the crystal has no gap, so any laser would be in resonance.", "A separate calculation of its harmonic spectrum, by frozen waves, found no imaginary mode at its own wavevectors.", "The remaining notes are on the crystal's structure and ground state.", "Learned potentials relaxed some other structures of this formula and put them higher, and DFT didn't calculate them, so one may still be lower."]}, "run_times": {"this_property": ["r²SCAN DFPT Γ-point phonons with their ground state (8 atoms, 512 k-points): 13 min on 16 vCPUs (AMD EPYC)."]}}